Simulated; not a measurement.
{"formula": "Sr2Pd4Ga3Si", "space_group": "P-4m2", "property": "electric field gradients and quadrupole couplings", "method": {"name": "r²SCAN", "program": "our DFT code", "known_error": "In our tests on 74 crystals, 83 quadrupole couplings of various elements lay typically 10% from the measured ones, and within 25% four times in five, though small ones can be far off."}, "notes": ["The gradients are for atoms at rest. Vzz is the tensor's principal value of largest size. A coupling is the size of eQVzz/h, for the isotope's tabulated quadrupole moment Q (Stone, IAEA, INDC(NDS)-0833, 2021). A site's number counts its element's sites in the structure's order."], "caution": "Some of these results are doubtful; see the notes after them.", "structure": {"cell": {"a": 4.433, "c": 9.973}, "sites": [["Sr", "2g", 0, 0.5, 0.2498], ["Pd", "1a", 0, 0, 0], ["Pd", "1b", 0.5, 0.5, 0], ["Pd", "2g", 0, 0.5, 0.6198], ["Ga", "1c", 0.5, 0.5, 0.5], ["Ga", "2g", 0, 0.5, 0.8775], ["Si", "1d", 0, 0, 0.5]], "relaxed_in": "r²SCAN", "starting_structure": "a calculated one from the Alexandria database"}, "values": {"sites": {"Sr": {"Vzz_1e21_V_per_m2": 0.1, "asymmetry": 0.7, "isotope": "87Sr", "quadrupole_coupling_size_MHz": 0.741, "highest_NQR_line_MHz": 0.119}, "Pd1": {"Vzz_1e21_V_per_m2": 8.12, "asymmetry": 0.0, "isotope": "105Pd", "quadrupole_coupling_size_MHz": 130, "highest_NQR_line_MHz": 38.9}, "Pd2": {"Vzz_1e21_V_per_m2": 8.01, "asymmetry": 0.0, "isotope": "105Pd", "quadrupole_coupling_size_MHz": 128, "highest_NQR_line_MHz": 38.4}, "Pd3": {"Vzz_1e21_V_per_m2": 4.66, "asymmetry": 0.43, "isotope": "105Pd", "quadrupole_coupling_size_MHz": 74.4, "highest_NQR_line_MHz": 21.6}, "Ga1": {"Vzz_1e21_V_per_m2": -0.7, "asymmetry": 0.0, "Vzz_axis": "along c", "isotope": "69Ga", "quadrupole_coupling_size_MHz": 2.91, "highest_NQR_line_MHz": 1.46}, "Ga2": {"Vzz_1e21_V_per_m2": -2.67, "asymmetry": 0.05, "Vzz_axis": "along c (towards a neighbouring Pd)", "isotope": "69Ga", "quadrupole_coupling_size_MHz": 11.0, "highest_NQR_line_MHz": 5.52}, "Si": {"Vzz_1e21_V_per_m2": -2.3, "asymmetry": 0.0}}}, "ground_state": {"method": "r²SCAN", "program": "our DFT code", "energy_above_hull_meV_per_atom": 38, "magnetic_order": "none"}, "notes_on_the_results": {"notes": ["By Löwdin's projections, Ga1's p orbital along the axis of Vzz holds 0.75 electrons, and the two across it 0.68 each on average; Ga2's p orbital along the axis of Vzz holds 0.78 electrons, and the two across it 0.71 each on average. These counts move charge from anions to cations, so they compare only between sites with like neighbours, and to about 0.03 electron. In our tests an imbalance of under 0.2 electron followed the gradient poorly.", "The gradient at Pd1, Pd2 and Pd3 is what is left of large parts that cancel. In our repeats of gradients over 0.3 × 10²¹ V/m² that passed our other checks, our DFT code's and VASP's sizes differed by over a quarter at 3 of 36 sites of Pd and 12 of 55 of Pt.", "At Sr, Pd1, Pd2, Pd3 and Si, a coarser mesh of k-points may change the gradient by up to a quarter, or by 0.04 × 10²¹ V/m² where it is small."]}, "run_times": {"this_property": ["Our DFT code, r²SCAN single point with electric field gradients (10 atoms, 2,028 k-points): 30 s on 16 vCPUs (AMD EPYC).", "Our DFT code, r²SCAN single point with electric field gradients (10 atoms, 968 k-points): 47 s on 4 vCPUs (AMD EPYC).", "Our DFT code, r²SCAN single point (10 atoms, 432 k-points): 38 s on 4 vCPUs (AMD EPYC).", "Together these used 14 vCPU-minutes."]}}